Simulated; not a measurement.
{"formula": "CrSnSe3", "space_group": "P2_1/m", "property": "one free layer's structure and bands, and the energy to peel it off the crystal", "method": {"name": "r²SCAN+rVV10", "program": "dft", "known_error": "Layers with moments or a Hubbard U are all but untested against measurement, and in our tests of r²SCAN+rVV10 on others its exfoliation energies lay within the wide scatter of measurements for three crystals and 35% under the one measurement for a fourth, and of gapless layers only graphene has been compared, whose work function it put 0.3 eV too low."}, "notes": ["The layer's values leave out spin–orbit coupling.", "The free layer keeps the order of spins that it has within the crystal, and no other was tried.", "r²SCAN can give a metal moments that the real one lacks, so the layer's may be false, and so may the bands that it has with them.", "The shortest contact between the crystal's layers is Se–Se.", "The layer was relaxed with about 14 Å of vacuum between its images, keeping its symmetry, and wasn't tested for distortions or unstable vibrations. Its cell is converged to about 0.3% by its stress, with any steps made between relaxations in fixed cells.", "The space group and the ground state are the bulk crystal's, as are the sizes of the errors in the later notes, though their warnings about the method hold for the layer too.", "The remaining notes are on the crystal's structure and ground state.", "Without a U, r²SCAN+rVV10 can turn an insulating sulfide or selenide with moments into a metal, as r²SCAN did GaV₄S₈ in our tests, though most such metals had no gap in HSE06 either.", "r²SCAN+rVV10 can give a metal moments that are too large, or that the real one lacks, and can choose the wrong order."], "caution": "Some of these results are doubtful; see the notes after them.", "structure": {"free_layer": {"layer_group_in_its_standard_setting": "p2_1/m11", "cell": {"a": 3.794, "b": 6.683, "gamma": 90.0}, "columns": ["element", "x", "y", "height_Å", "moment_within_its_sphere_μB"], "atoms": [["Cr", 0.75, 0.0736, -1.567, -2.98], ["Cr", 0.25, 0.9264, 1.567, 2.98], ["Sn", 0.25, 0.569, -1.87, 0.08], ["Sn", 0.75, 0.431, 1.87, -0.08], ["Se", 0.75, 0.3706, -3.159, 0.09], ["Se", 0.25, 0.9291, -2.95, 0.14], ["Se", 0.25, 0.2263, -0.094, 0.04], ["Se", 0.75, 0.7737, 0.094, -0.04], ["Se", 0.75, 0.0709, 2.95, -0.14], ["Se", 0.25, 0.6294, 3.159, -0.09]], "relaxed_in": "r²SCAN+rVV10"}, "bulk_crystal": {"cell": {"a": 6.701, "b": 3.796, "c": 9.208, "beta": 89.25}, "sites": [["Cr", "2e", 0.0767, 0.25, 0.3313], ["Sn", "2e", 0.4257, 0.25, 0.7038], ["Se", "2e", 0.0627, 0.25, 0.8197], ["Se", "2e", 0.3756, 0.25, 0.1579], ["Se", "2e", 0.7732, 0.25, 0.5095]], "relaxed_in": "r²SCAN+rVV10", "starting_structure": "a calculated one from the Alexandria database"}}, "values": {"exfoliation_energy_meV_per_Å2": 19.1, "exfoliation_energy_meV_per_atom": 49, "exfoliation_energy_from_a_better_stacking_meV_per_Å2": 19.8, "layer_band_gap_eV": 0.0, "layer_states_at_fermi_level_per_eV_per_atom": 0.19, "layer_band_overlap_eV": 0.04, "layer_work_function_eV": 5.44, "layer_magnetic_order": "antiferromagnetic", "layer_thickness_between_outermost_nuclei_Å": 6.32, "layer_strain_when_freed_percent": {"least": -0.3, "greatest": -0.1}, "layer_spacing_in_the_crystal_Å": 9.21, "shortest_contact_between_layers_Å": 3.78}, "ground_state": {"method": "r²SCAN+rVV10", "program": "dft", "energy_above_hull_meV_per_atom": 39, "magnetic_order": "antiferromagnetic"}, "notes_on_the_results": {"notes": ["By an estimate from runs of rigid layers, the crystal would gain 0.7 meV/Å² by sliding its layers to another stacking.", "The layer's bands overlap only slightly, and the method makes gaps too narrow, so the real layer may have one."]}, "run_times": {"this_property": ["r²SCAN+rVV10 single point, 10 runs (10 atoms, spin-polarised): from 32 s (135 k-points, cell with vacuum) to 4.1 min (1,080 k-points) on 16 vCPUs, summing to 22 min.", "r²SCAN+rVV10 relaxation in a fixed cell, 4 runs (10 atoms, 135 k-points, spin-polarised, cell with vacuum): from 44 s to 56 s (both of those: 5 steps) on 16 vCPUs (AMD EPYC), summing to 3.3 min.", "r²SCAN+rVV10 single point with band energies, 2 runs (10 atoms, 135 k-points, spin-polarised, cell with vacuum): 46 s (bands at 28 k-points) and 88 s (bands at 135 k-points) on 16 vCPUs (AMD EPYC).", "Together these used 7.4 vCPU-hours."]}}